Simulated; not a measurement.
{"formula": "Pa3Rh3Sb4", "space_group": "I-43d", "property": "point defect", "of": {"defect": "Sn on Sb's site"}, "method": {"name": "r²SCAN supercell at one k-point, searched from several starting structures in PBEsol, corrected for its size, and set against HSE06's band edges", "program": "VASP 6.6.1, with our DFT code for the band edges and the permittivity, and pydefect 0.10.1 for the correction", "known_error": "Twenty-four acceptors' levels were 0.26 eV from measured ones on average, and mostly too deep; formation energies were 0.5 eV off for Schottky and Frenkel pairs, nearly all in halides, and a like calculation of neutral oxygen vacancies was 0.8 eV off."}, "notes": ["Charges from +1 to −1 were calculated, in a supercell of 60 atoms whose images lie 9.6 Å apart. There, at one mean-value k-point, away from Γ, VASP relaxed eight defect structures with PBEsol, and then, with r²SCAN, the best at each charge that the defect held. A relaxation stops, often at its first step in the second functional, once it is predicted to gain under 4 meV more in the first or 8 meV in the second, and that gain is counted. One that runs out of steps may have up to 50 meV left. The size correction (after Kumagai and Oba) uses a static permittivity of 54.", "Only the nearest neighbours are listed, so longer bonds may be left out.", "The remaining notes are on the crystal's structure and ground state.", "Few compounds of Pa have been made, so a missing competing phase is likelier than usual."], "caution": "The crystal's structure or ground state is in some doubt; see the notes after the results.", "values": {"host_band_gap_eV": 0.91, "stable_charges": [0, -1], "transition_levels": [{"charges": "0/-1", "above_valence_band_eV": 0.01, "below_conduction_band_eV": 0.9, "kind": "shallow acceptor"}], "formation_energy_with_fermi_level_at_valence_band_top_eV": {"0": 0.44, "-1": 0.45}, "formation_energy_with_fermi_level_in_mid_gap_eV": -0.01, "growth_for_these_energies": {"favours_the_defect": "most", "chemical_potentials_from_elements_at_0_K_eV": {"Sn": -0.04, "Sb": -0.77}, "in_equilibrium_with": ["solid PaSn₃ (structure by analogy)", "solid RhSn₂ from the Materials Project", "solid PaRhSn (structure by analogy)"]}}, "structure": {"cell": {"a": 9.608}, "sites": [["Pa", "12a", 0.375, 0, 0.25], ["Rh", "12b", 0.875, 0, 0.25], ["Sb", "16c", 0.0854, 0.0854, 0.0854]], "relaxed_in": "r²SCAN", "starting_structure": "a calculated one from the Alexandria database"}, "ground_state": {"method": "r²SCAN", "program": "our DFT code", "energy_above_hull_meV_per_atom": 0, "magnetic_order": "none"}, "notes_on_the_results": {"notes": ["Aligned by the mean electrostatic potential, HSE06's valence-band top lies 0.24 eV below r²SCAN's, and its conduction-band bottom 0.20 eV above r²SCAN's, whose gap is 0.47 eV with the supercell's settings. These values leave out spin–orbit coupling, which narrows the ground state's gap by 0.08 eV. Unless it is said below, a deep level stays put while those edges move, so its depth changes by that edge's shift.", "The level (0/−1) is shallow: no deeper state of its hole was found by a search that began in PBEsol, and a hydrogen-like model with a calculated band mass of 1.1 free-electron masses binds it by under 0.01 eV.", "At a charge of −1, it has 3 Rh at 2.72 Å and 3 Pa at 3.28 Å, where Sb had 3 Rh at 2.69 Å and 3 Pa at 3.30 Å.", "Much of the conduction-band bottom lies on Pa, whose 5f levels r²SCAN misplaces, so the defect's levels are less sure than usual. This method can miss carriers that trap themselves on low-spin Co in its oxides, so it may miss one on Rh here, and a shallow level may in truth be deep.", "With the Fermi level less than 0.46 eV below the conduction-band bottom its energy is below zero, so it would form until it had pushed the Fermi level back.", "The remaining notes are on the crystal's structure and ground state.", "The ground state's band edges weren't searched for again with spin–orbit coupling, so its gap with that may be too wide.", "In r²SCAN, a gap as narrow as this crystal's is often half the real one, or less."]}, "run_times": {"this_property": ["Our DFT code, r²SCAN single point (20 atoms, 3×3×3 k-mesh): 23 s on 4 vCPUs (Intel Xeon).", "Our DFT code, HSE06 single point with band energies (20 atoms, 32 k-points, bands at 3 k-points): 2.8 min on 16 vCPUs (AMD EPYC).", "Our DFT code, r²SCAN single point with band energies (20 atoms, 4×4×4 k-mesh, bands at 4 k-points): 54 s on 4 vCPUs (Intel Xeon).", "Our DFT code, r²SCAN DFPT Γ-point phonons, permittivity and Born charges with their ground state (20 atoms, 5×5×5 k-mesh, 8×8×8 k-mesh for the field's response in a reduced basis): 22 min on 32 vCPUs (Intel Xeon).", "pydefect, finite-size charge corrections, 7 runs: 2 s each on 4 vCPUs (AMD EPYC), summing to 14 s.", "Its runs, timed or not, include those on the perfect crystal, and any on an element, but not those behind its hull of competing phases."]}}